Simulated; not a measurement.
{"formula": "Ba2Ir2In", "space_group": "Immm", "property": "orbital make-up of the electronic states", "method": {"name": "r²SCAN, with Löwdin's projections of the states", "program": "our DFT code", "known_error": "In our tests on 61 crystals, our DFT code and VASP agreed within 0.05 eV on a centre and 1 point on a share nine times in ten, but another choice of orbitals often changes a share by 10 to 60% of itself, and typically moves a centre by 0.1 eV, or by 0.3 for an early metal's d and 0.7 for a metal's p."}, "notes": ["Our DFT code projects the states on free atoms' orbitals, made orthogonal by Löwdin's method, and our own script averages over energy, so counts and shares are approximate.", "A shell's centre is the mean energy of the middle 80% of its filled states, over all its element's atoms, and its marks are the means around their 10% and 90% points. Its count includes its share of the bonds, so a formally empty shell has one too.", "Energies are from the Fermi level, and states are counted down to −12 eV, or −17 for Ba 5p, In 5s and In 5p. A shell may have gaps between its marks, so its centre is a mean and needn't be a level. Weight in a distant band can pull a mark far out, and the centre too.", "Densities of states are of both spins, and are converged to about 5%, except beside narrow peaks and in dips. Those at the Fermi level are averaged over about 0.1 eV, so beside a steep edge they take in its tail.", "The rest of the states lies in shells that aren't named, such as most elements' outer s, or in no orbital, as between the atoms. Most metals' empty p shells aren't projected on, so their neighbours' counts and shares take in part of that weight.", "The empty d shell of Ba is projected on for the shares, and not for the counts.", "The d shell of Ba is wide enough to take in part of the neighbours' states, so its weight at the Fermi level can be too high.", "These states are calculated without spin–orbit coupling, which would split Ba 5p, In 5p and Ir 5d."], "caution": "The crystal's structure or ground state is in some doubt; see the notes after the results.", "values": {"filled_shells": {"Ba 5p": {"electrons_per_atom": 5.9, "centre_eV": -13.58, "lower_mark_eV": -14.1, "upper_mark_eV": -13.0}, "Ir 5d": {"electrons_per_atom": 8.4, "centre_eV": -2.07, "lower_mark_eV": -3.5, "upper_mark_eV": -0.7}, "In 5s": {"electrons_per_atom": 1.5, "centre_eV": -5.75, "lower_mark_eV": -6.8, "upper_mark_eV": -2.1}, "In 5p": {"electrons_per_atom": 2.4, "centre_eV": -2.45, "lower_mark_eV": -6.6, "upper_mark_eV": -0.5}}, "states_at_the_fermi_level_per_eV_per_atom": 0.45, "mean_states_per_eV_per_atom_in_ranges_from_the_fermi_level": {"−1.5 to 0 eV": 0.86, "−0.3 to 0 eV": 0.57, "0 to 0.3 eV": 0.42, "0 to 1.5 eV": 0.67}, "shares_at_the_fermi_level_percent": {"Ir 5d": 40, "Ba 5d": 26, "In 5p": 19, "In 5s": 1, "the rest": 14}, "states_at_the_fermi_level_per_eV_per_atom_of_its_element": {"Ba 5d": 0.3, "Ir 5d": 0.45, "In 5s": 0.019, "In 5p": 0.43}}, "structure": {"cell": {"a": 4.4, "b": 5.987, "c": 10.255}, "sites": [["Ba", "4i", 0, 0, 0.3007], ["Ir", "4g", 0, 0.2895, 0], ["In", "2b", 0, 0.5, 0.5]], "relaxed_in": "r²SCAN", "starting_structure": "a calculated one from the Alexandria database"}, "ground_state": {"method": "r²SCAN", "program": "our DFT code", "energy_above_hull_meV_per_atom": 116, "magnetic_order": "none"}, "notes_on_the_results": {"notes": ["Within 1.5 eV of the Fermi level the density of states, per eV and atom and averaged over about 0.1 eV, is highest (1.96) at the lower end of that range. Within 1.5 eV of the Fermi level it is lowest (0.41) at +0.20 eV.", "The remaining notes are on the crystal's structure and ground state.", "Another structure of this formula, one from Alexandria in space group C2/c, lies 36 meV per atom below the crystal.", "Spin–orbit coupling takes the ground state's density of states at the Fermi level from 0.45 to 0.59 per eV per atom."]}, "run_times": {"this_property": ["Our DFT code, r²SCAN single point with density of states, 2 runs (5 atoms, 9×9×9 k-mesh, 16×16×16 k-mesh for the density of states): 16 to 21 s each on 16 vCPUs.", "Of these, the runs added for the analysis of the shells (methods run: r²SCAN) used 5.6 vCPU-minutes.", "Of these, the runs added for the analysis of the Fermi level (methods run: r²SCAN) used 4.3 vCPU-minutes.", "A calculation may also rest on runs that weren't added for it."]}}